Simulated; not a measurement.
{"step": "N2H4* → NH2NH* + H*", "covered_by": "(EtCp)*, 2 in the cell, or 1.2 a nm²", "abbreviations": {"EtCp": "ethylcyclopentadienyl, C7H9"}, "face": "Ir(111)", "about": "Part of a network of reactions for the thermal atomic layer deposition of Ir on itself. The slab was cut from the crystal at rev-vdW-DF2's lattice (a = 3.859 Å), and is 11.1 Å thick, with its lowest 67% of atoms held. In rev-vdW-DF2's tests of this slab with Cl, CO and an adatom, a finer k-mesh than the energies' moved an energy of adsorption by up to 0.02 eV (1.0%), a wider cell (where the site was the same) by 0.05 eV (2.3%), and more held layers by 0.06 eV (2.9%), where the percentages are of those energies' mean size.", "method": "Plane-wave PAW DFT in our DFT code. rev-vdW-DF2 made the structures and vibrations, from starts that learned potentials proposed, and r²SCAN+rVV10, optB88-vdW and RPBE are single points on those structures. optB88-vdW is close kin to rev-vdW-DF2, so their agreement shows little. RPBE has no dispersion, so it binds large fragments too weakly, to the slab and to each other. A star marks what is adsorbed. Energies are electronic, with no zero-point energy unless they say so. PET-MAD ran with D3 dispersion. The slab is Ir150, with its lowest 100 atoms held, in a cell of 1.61 nm² by 30 Å, with a dipole correction. Its k-mesh is 2×2 shifted for structures and 3×3 shifted for energies, which are extrapolated from a Gaussian smearing of 0.2 eV. Each energy had a search for lower electronic states. rev-vdW-DF2's also tested for a magnet, and the other methods have spin only where it found one. In a bond or a structure the slab's atoms are marked (s) and the layer's (l), and z is from the slab's highest atom under the layer alone. Atoms count as bonded within 1.22 times the sum of their covalent radii plus 0.1 Å, and hollows of different stacking aren't told apart. Wavenumbers are with the slab held still, so by the reduced mass the stretch of a bond to one of its atoms is too low, by up to about half where that atom is much the lighter. The layer is held still too, so the stretch of a heavy atom's bond to one of its light atoms can be several times too low. The layer's copies are spectators, and whatever the equation names is added to them. Every structure has that same count, which stay whole on the slab but are arranged anew, and its energy is taken against the layer alone, as its own search arranged it, which needn't be the lowest way. What is added can squeeze the spectators into the rest of a small cell, which can cost more than on a wide face at this coverage. Only a metal atom that is added, bare or in a complex, may bond to spectators, and not if one of its ligands is their like. Any other bond to one counts as another species, and so as another step. Whether such a layer would form, or last at a process's temperature, isn't tested here. Each reactant and product is at its lowest found, in a cell of its own with the whole layer.", "the_layer_alone_in_rev-vdW-DF2": {"copies_by_their_bonds": {"C to 1 Ir (×5)": 2}}, "search": "The learned potential PET-MAD began 18 scans and 40 guesses with the bonds half made, tried tops in 64 further arrangements of the spectators, and refined the lowest. DFT tried 3 of its lowest paths, and a lower one may exist. Moves between sites, of the spectators too, are taken to be faster than the step.", "known_errors": ["Against 15 barriers of small molecules on Ru, Rh, Ir and NiAl, derived from measurements (three are those of functionals that match molecular beams, one of them RPBE), the mean absolute error was 0.41 eV (46% of the mean size) in rev-vdW-DF2, 0.50 (55%) in r²SCAN+rVV10, 0.35 (39%) in optB88-vdW and 0.16 (18%) in RPBE. On average rev-vdW-DF2 put the 7 from the gas 0.56 eV (77%) too low, the 5 splittings on the surface 0.29 eV (31%) too low and the 3 recombinations 0.28 eV (22%) too high. In rev-vdW-DF2, 29 differences between them of over 0.2 eV (0.87 on average) were 58% off, and 86% had the right sign. So rev-vdW-DF2 missed our pass mark (0.2 eV and 25%, with differences under 50% off and 85% right in sign). RPBE met it. Trends between faces are barely tested. No measured case had a halogen, a precursor or a large ligand, or was on Mo or a silicide.", "That check is of clean faces. Among spectators only two values were checked, water's binding among O on Ru and CO's barrier to burning among O on Rh (with 0.44 of a layer, against the measured 0.5), and the mean absolute error was 0.18 eV (20% of the mean size) in rev-vdW-DF2, 0.33 (37%) in r²SCAN+rVV10, 0.18 (21%) in optB88-vdW and 0.27 (30%) in RPBE. These are too few for a pass.", "A lower arrangement may exist. A fragment that is no step's reactant has seldom had such a start.", "Of 161 random states and tops on covered faces, a search twice as long from another seed found one lower by over 0.1 eV for 29 (18%), by 1.12 eV at most, and only a higher one for 25. It found one for 1 of the 2 that had none.", "In 14 random cases with no spin in the narrower cells, VASP's r²SCAN+rVV10 gave the saddles' heights over their two ends within 0.008 eV of this program's on average (1.0% of their mean size), and 0.04 eV at worst."], "outcome": "The top is a saddle that was converged on DFT's forces, with a negative curvature along its mode. DFT relaxations from its two sides gave the structures before and after it. Those could stop at 0.05 eV/Å, so either may be a shelf and no true minimum.", "top_above_the_reactants_eV": {"covered": {"rev-vdW-DF2": 0.71, "r²SCAN+rVV10": 0.72, "optB88-vdW": 0.78, "RPBE": 0.93, "range": "0.22 eV, 28% of their mean size (0.07 eV without RPBE)"}, "clean": {"rev-vdW-DF2": 0.69, "r²SCAN+rVV10": 0.74, "optB88-vdW": 0.71, "RPBE": 0.72}}, "top_above_the_free_molecule_eV": {"covered": {"rev-vdW-DF2": -0.68, "r²SCAN+rVV10": -0.88, "optB88-vdW": -0.6, "RPBE": 0.31, "range": "1.19 eV, 193% of their mean size (0.28 eV without RPBE)", "signs": "differ, but only by RPBE's"}, "clean": {"rev-vdW-DF2": -1.04, "r²SCAN+rVV10": -1.26, "optB88-vdW": -0.93, "RPBE": -0.02}}, "top_above_the_products_eV": {"covered": {"rev-vdW-DF2": 0.83, "r²SCAN+rVV10": 0.95, "optB88-vdW": 0.78, "RPBE": 0.75, "range": "0.20 eV, 24% of their mean size (0.17 eV without RPBE)"}, "clean": {"rev-vdW-DF2": 1.02, "r²SCAN+rVV10": 1.14, "optB88-vdW": 1.01, "RPBE": 0.96}}, "reaction_energy_eV": {"covered": {"rev-vdW-DF2": -0.12, "r²SCAN+rVV10": -0.23, "optB88-vdW": 0.0, "RPBE": 0.18, "range": "0.41 eV, 309% of their mean size (0.23 eV without RPBE)", "signs": "differ, but only by RPBE's"}, "clean": {"rev-vdW-DF2": -0.33, "r²SCAN+rVV10": -0.4, "optB88-vdW": -0.3, "RPBE": -0.24}}, "rise_of_the_top_from_the_clean_face_eV": {"rev-vdW-DF2": 0.35, "r²SCAN+rVV10": 0.38, "optB88-vdW": 0.33, "RPBE": 0.33, "range": "0.05 eV, 14% of their mean size (0.05 eV without RPBE)", "signs": "agree"}, "rates": {"about": "By transition-state theory, at kT/h over the highest in free energy of the top and the two sides, with no tunnelling, diffusion or count of equivalent paths. Where two fragments meet, a constant is per site, and is to be multiplied by both coverages. The adsorbate's atoms vibrate harmonically on a rigid slab, with imaginary modes and those under 50 cm⁻¹ raised to that, which understates the entropy of what is loosely bound. They leave out the layer's own vibrations and the entropy of its arrangements.", "°C": [200, 300, 400], "forward": {"rev-vdW-DF2_zero_point_change_to_the_top_eV": -0.19, "rev-vdW-DF2_prefactor_over_the_top_at_300_°C_per_s": "4.4e+11", "log10_rate_constant_per_s": {"rev-vdW-DF2": [6.1, 7.1, 7.8], "r²SCAN+rVV10": [6.1, 7.1, 7.8], "optB88-vdW": [5.3, 6.5, 7.2], "RPBE": [3.8, 5.2, 6.2], "range": [2.3, 1.9, 1.6], "range_without_RPBE": [0.8, 0.6, 0.6]}}, "backward": {"rev-vdW-DF2_zero_point_change_to_the_top_eV": -0.03, "rev-vdW-DF2_prefactor_over_the_top_at_300_°C_per_s": "1.2e+13", "log10_rate_constant_per_s": {"rev-vdW-DF2": [4.5, 6.0, 7.1], "r²SCAN+rVV10": [3.2, 5.0, 6.2], "optB88-vdW": [5.0, 6.5, 7.5], "RPBE": [5.3, 6.7, 7.7], "range": [2.1, 1.7, 1.5], "range_without_RPBE": [1.8, 1.5, 1.3]}}, "from_the_gas": {"about": "Of an ideal gas that is trapped at every collision, and then either leaves or takes this step, on 15 sites a nm². It assumes a free way to where the path begins, which may be a ready hole in the layer, so the real chance may be orders of magnitude lower.", "collisions_per_site_and_s_at_10_Pa": [14000.0, 13000.0, 12000.0], "log10_chance_per_collision_if_the_way_in_is_free": {"rev-vdW-DF2": [0.0, 0.0, 0.0], "r²SCAN+rVV10": [0.0, 0.0, 0.0], "optB88-vdW": [0.0, 0.0, -0.1], "RPBE": [-6.9, -6.5, -6.1], "range": [6.9, 6.5, 6.1], "range_without_RPBE": [0.0, 0.0, 0.1]}}}, "in_rev-vdW-DF2": {"apart": {"N2H4*": "N to 1 Ir", "H*": "H to 3 Ir", "NH2NH*": "N to 2 Ir; N to 1 Ir"}, "along_the_path": {"before": {"eV_against_the_top_on_the_structures_mesh": -0.62, "parting_N4–H6_Å": 1.03, "bonded": "N to 1 Ir (×2)"}, "top": {"eV_against_the_top_on_the_structures_mesh": 0.0, "parting_N4–H6_Å": 1.45, "bonded": "N to 1 Ir (×2); H to 1 Ir"}, "after": {"eV_against_the_top_on_the_structures_mesh": -0.63, "parting_N4–H6_Å": 2.87, "bonded": "N to 1 Ir (×2); H to 1 Ir"}}, "at_the_top": {"bonds_to_the_slab_Å": {"N1–Ir(s)": [2.15], "N4–Ir(s)": [2.1], "H6–Ir(s)": [1.76]}, "own_bonds_Å": {"N1–H2": 1.03, "N1–H3": 1.03, "N1–N4": 1.45, "N4–H5": 1.03}, "bader_charge_e": 0.03, "bader_charges_e": {"N1": -0.66, "H2": 0.39, "H3": 0.39, "N4": -0.62, "H5": 0.35, "H6": 0.18}, "work_function_eV": {"the_layer_alone": 4.25, "with_it": 3.79}, "wavenumbers_cm-1": "1085i 172 221 324 392 498 623 676 887 912 1058 1149 1182 1274 1527 3256 3285 3349", "to_the_nearest_spectators_Å": ["H3–H(l) 2.23", "H5–H(l) 4.04"], "structure_Å": "N1 0.00 0.00 1.86; H2 0.79 0.57 2.19; H3 -0.83 0.15 2.45; N4 0.34 -1.41 1.80; H5 0.93 -1.68 2.61; H6 -0.94 -1.92 1.36; Ir(s) -0.37 0.53 -0.19; Ir(s) 0.99 -1.83 -0.15; Ir(s) -1.79 -1.90 -0.18; H(l) -2.59 1.51 2.39; H(l) 4.96 -1.78 2.33"}}, "notes": ["Some of the clean face's values are from a cell of another width."], "doubts": ["The barrier to getting through the layer from the gas has no estimate here, and may be what limits this step."], "run_times": ["a search for a fragment's layers with the learned potential PET-MAD (262 atoms): 4,219 s on 16 vCPUs (AMD EPYC).", "anneals by molecular dynamics, and relaxations with a learned potential, and not DFT (182 atoms): 118 s on one shared H100.", "relaxations with a learned potential, and not DFT (182 atoms): 2 s on one shared H100.", "rev-vdW-DF2 relaxation of a slab in our DFT code, 4 runs (182 atoms): 279 to 618 s each on 16 vCPUs (AMD EPYC).", "a run of our DFT code that needed more memory, 3 runs (182 to 188 atoms): 237 to 463 s each on 16 vCPUs (AMD EPYC).", "rev-vdW-DF2 single point on a slab in our DFT code, with a search for lower electronic states, 3 runs (182 to 188 atoms): 706 to 2,561 s each on 32 vCPUs (AMD EPYC, Intel Xeon).", "a search for a fragment's poses with the learned potential PET-MAD (156 atoms): 227 s on 16 vCPUs (AMD EPYC).", "a search for a step's saddles with the learned potential PET-MAD, 2 runs (156 to 188 atoms): 801 to 1,665 s each on 16 vCPUs (AMD EPYC, Intel Xeon).", "a search for a fragment's poses among spectators with the learned potential PET-MAD (188 atoms): 768 s on 16 vCPUs (AMD EPYC).", "rev-vdW-DF2 search for a saddle and its ends in our DFT code, with the learned potential PET-MAD choosing the steps (188 atoms): 4,747 s on 16 vCPUs (Intel Xeon).", "r²SCAN+rVV10 single point on a slab in our DFT code, with a search for lower electronic states, 2 runs (182 to 188 atoms): 803 to 1,003 s each on 16 vCPUs (AMD EPYC).", "optB88-vdW single point on a slab in our DFT code, with a search for lower electronic states, 2 runs (182 to 188 atoms): 323 to 929 s each on 16 vCPUs (Intel Xeon).", "RPBE single point on a slab in our DFT code, with a search for lower electronic states, 2 runs (182 to 188 atoms): 222 to 271 s each on 16 vCPUs (AMD EPYC).", "rev-vdW-DF2 single point on a slab in our DFT code, with a search for lower electronic states (182 atoms): 318 s on 16 vCPUs (Intel Xeon).", "rev-vdW-DF2 force constants of an adsorbate by finite differences in our DFT code (188 atoms): 3,073 s on 16 vCPUs (AMD EPYC)."]}